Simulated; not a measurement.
{"formula": "Ca3Al", "space_group": "Cmcm", "property": "relaxed structure and formation energy", "method": {"name": "r²SCAN", "program": "dft", "known_error": "On alloys and other crystals with few anions or none in our tests, it missed measured formation enthalpies by 0.05 eV per atom and volumes by 1.5% on average. Its competing phases and elements may have used any of our builds. Put on one zero, their energies agreed within 0.13 meV per atom in nine of ten, but about one magnetic run in fifty ended in another state."}, "notes": ["A learned potential took the relaxation's first steps, and DFT finished it. No distortion of lower symmetry was looked for, except any that an order of spins or orbitals brings, so the crystal may be unstable against one.", "The hull is built from a list of measured and predicted phases of these elements, in the same method. Most of those were relaxed by a learned potential and then loosely by DFT, which in a few left the potential's cell as it was.", "The states at the Fermi level are averaged over about 0.1 eV.", "A label such as Ca1 counts that element's sites, in the structure's order.", "The formation energy is relative to fcc Ca and fcc Al."], "caution": "Some of these results are doubtful; see the notes after them.", "structure": {"cell": {"a": 4.084, "b": 13.524, "c": 10.118}, "sites": [["Ca", "4c", 0, 0.0611, 0.25], ["Ca", "8f", 0, 0.3567, 0.0583], ["Al", "4c", 0, 0.7417, 0.25]], "relaxed_in": "r²SCAN", "before_relaxation": {"source": "a calculated one from the Alexandria database", "space_group": "Cmcm", "cell": {"a": 4.076, "b": 13.441, "c": 10.139}, "sites": [["Ca", "4c", 0, 0.061, 0.25], ["Ca", "8f", 0, 0.357, 0.0564], ["Al", "4c", 0, 0.7431, 0.25]]}}, "values": {"formation_energy_eV_per_atom": -0.124, "energy_above_hull_meV_per_atom": 45, "cohesive_energy_eV_per_atom": 2.58, "band_gap_eV": 0.0, "states_at_fermi_level_per_eV_per_atom": 0.52, "unenhanced_sommerfeld_coefficient_mJ_per_K2_per_mol_of_atoms": 1.22, "density_g_per_cm3": 1.75, "volume_Å3_per_atom": 34.93, "magnetic_order": "ferromagnetic", "kind_of_order_is_decided_in_this_method": false, "net_moment_μB_per_formula_unit": 0.22, "dimensions_of_bonding": 3, "is_polar": false, "nearest_neighbours_Å": {"Ca–Al": 3.18}, "neighbours": {"Ca1": "2 Al at 3.18 Å (80° apart) and 10 Ca (4 at 3.89, 4 at 3.95 and 2 at 4.08 Å)", "Ca2": "3 Al (2 at 3.22 and 1 at 3.39 Å) and 10 Ca at 3.73 to 4.08 Å", "Al": "8 Ca (2 at 3.18, 4 at 3.22 and 2 at 3.39 Å)"}, "lowest_mixture_of_other_formulas": [{"formula": "Ca8Al3", "space_group": "P-1", "share_of_atoms": 0.917, "formation_energy_eV_per_atom": -0.185, "structure_is_from": "the Materials Project"}, {"formula": "Ca", "share_of_atoms": 0.083}], "energy_above_that_mixture_meV_per_atom": 45}, "measured": ["Measured on Ca75Al25 (amorphous): Sommerfeld coefficient 2.11 mJ/(K²·mol of atoms) (low-temperature specific heat).", "Measured on Ca75Al25 (amorphous): density 1.8 g/cm³."], "notes_on_the_results": {"notes": ["A rougher run with slight opposed spins ended close enough in energy to parallel spins that those may not be the lowest, so the kind of order isn't decided.", "Another structure of this formula, one from Alexandria in space group Pnma, lies 12 meV per atom below the crystal. That structure has a formation energy of −0.137 eV per atom and 35.1 Å³ per atom, and is listed with 16 atoms in its primitive cell. On its own mesh of k-points, that structure's gap is zero in r²SCAN.", "DFT often gives a metal weak moments that the real one lacks, so this one's may not be real."]}, "run_times": {"relaxation_and_ground_state": ["The learned potential PET-MAD, first guess at the structure, which DFT may not use (8 atoms): 12 s on 4 vCPUs (AMD EPYC).", "r²SCAN single point, 7 runs (8 atoms): from 8 s (108 k-points, light settings) to 52 s (108 k-points, spin-polarised, light settings) on 4 vCPUs, summing to 4.0 min.", "r²SCAN single point, 4 runs (spin-polarised): from 23 s to 35 s (both of those: 16 atoms, 72 k-points, light settings) on 16 vCPUs (Intel Xeon), summing to 1.8 min.", "r²SCAN relaxation, 5 runs (8 atoms): from 10 s (144 k-points, 4 steps) to 34 s (320 k-points, spin-polarised, 4 steps) on 16 vCPUs, summing to 1.7 min.", "r²SCAN single point with band energies (8 atoms, 320 k-points, bands at 160 k-points, spin-polarised): 29 s on 16 vCPUs (Intel Xeon).", "Together these used 81 vCPU-minutes."]}}